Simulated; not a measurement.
{"formula": "Rb4ThMo4O16", "space_group": "C2/c", "property": "point defect", "of": {"defect": "Nb on Mo's site", "site": ["Mo", "8f", 0.0509, 0.2453, 0.474]}, "method": {"name": "HSE06 supercell at one k-point, with the atoms held where r²SCAN left them after a search in PBEsol, and corrected for its size", "program": "VASP 6.6.1, with our DFT code for the band gap and the permittivities, and pydefect 0.10.1 for the correction"}, "notes": ["Where Nb has a partly filled d or f shell, its levels are less sure, since its structures and spins come from semilocal functionals, and a hybrid too can misplace such a shell.", "This Nb has no valence electron left to give once the defect's charge is −1, so at +1 the further holes are on the host's atoms. Only the nearest neighbours are listed, so longer bonds may be left out.", "In such a compound of Mo, HSE06's gap may be too wide as well as too narrow, and the levels' depths err with it.", "The remaining notes are on the crystal's structure and ground state.", "In a wide-gap oxide of Ti, V, Nb, Ta, Mo or W, the gap in r²SCAN is typically 0 to 15% below the measured edge of absorption, by our tests."], "caution": "Some of these results are doubtful; see the notes after them.", "values": {"host_band_gap_eV": 5.15, "stable_charges": [1, -1], "further_charges_may_be_stable": true, "transition_levels": [{"charges": "+1/-1", "above_valence_band_eV": 1.5, "below_conduction_band_eV": 3.65}]}, "structure": {"cell": {"a": 26.921, "b": 6.39, "c": 11.408, "beta": 114.05}, "sites": [["Rb", "8f", 0.1106, 0.2483, 0.2058], ["Rb", "8f", 0.2253, 0.2523, 0.6494], ["Th", "4e", 0, 0.7475, 0.25], ["Mo", "8f", 0.0509, 0.2453, 0.474], ["Mo", "8f", 0.1637, 0.2176, 0.9182], ["O", "8f", 0.0027, 0.0535, 0.381], ["O", "8f", 0.0318, 0.362, 0.5919], ["O", "8f", 0.0554, 0.4408, 0.3678], ["O", "8f", 0.0911, 0.1583, 0.8393], ["O", "8f", 0.114, 0.1328, 0.5546], ["O", "8f", 0.1806, 0.4221, 0.8389], ["O", "8f", 0.1834, 0.2852, 0.0804], ["O", "8f", 0.1976, 0.01, 0.4051]], "relaxed_in": "r²SCAN", "starting_structure": "a measured one from the Crystallography Open Database"}, "ground_state": {"method": "r²SCAN", "program": "our DFT code", "energy_above_hull_meV_per_atom": 0, "magnetic_order": "none"}, "notes_on_the_results": {"notes": ["Charges from +3 to −1 were calculated, in a supercell of 100 atoms whose images lie 12.8 Å apart. There, at one mean-value k-point, away from Γ, VASP relaxed 16 defect structures with PBEsol, and then, with r²SCAN, the best at each charge that the defect held. A relaxation stops, often at its first step in the second functional, once it is predicted to gain under 4 meV more in the first or 8 meV in the second, and that gain is counted. One that runs out of steps may have up to 50 meV left. The size correction (after Kumagai and Oba) uses a static permittivity of 7.3 to 10.3 by axis. Of two sites it is on the one that is lowest at a charge of −1, by 0.83 eV in PBEsol. Its other charges were started only there, and on another site its levels may differ.", "VASP then ran HSE06 on four of the defect's structures and on the perfect cell, with the atoms held. Those are the states that were stable in r²SCAN or might become so, with any other spin that lay lowest in PBEsol but that neither of the two could hold, and the hybrid hasn't tested any other charge. The valence-band top is the perfect cell's highest level, moved by r²SCAN's step from its k-point to the true top, and the gap of 5.1 eV is HSE06's by our DFT code. These values leave out spin–orbit coupling, which hardly changes the ground state's gap.", "A charge of +2 isn't counted, since in r²SCAN the last carrier at +2 lies on the host, and is repelled by the defect.", "As the Fermi level rises through the gap, the defect's charge seems to go from +2 to +1, then −1. (+2/+1) isn't settled, and came out 0.45 eV above the valence-band top and 4.69 eV below the conduction-band bottom. (+1/−1) lies 1.50 eV above the valence-band top and 3.65 eV below the conduction-band bottom. It takes more than one electron at once (negative U), and there the charge 0 lies 0.18 eV higher.", "Counting from the valence-band top, the study from r²SCAN's energies, in the same gap, has (+2/+1) at 0.43 eV; (+1/−1) at 1.39 eV. Not all of that study's levels are settled.", "At a charge of −1, it has 4 O at 1.80 to 1.90 Å, where Mo had 4 O at 1.73 to 1.79 Å. At a charge of +1, it has 5 O at 1.81 to 2.08 Å, where Mo had 4 O at 1.73 to 1.79 Å, and lies 0.6 Å off the site, and one O atom has moved 1.1 Å off its site, and two O have formed a bond of 1.50 Å. At a charge of +2, with one unpaired electron and 93% of the atoms' spin on two O, it has 5 O at 1.79 to 2.14 Å, where Mo had 4 O at 1.73 to 1.79 Å, and lies 0.7 Å off the site, and 2 O atoms have moved 0.9 to 1.0 Å off their sites, and two O have formed a bond of 1.34 Å."], "on_the_method": {"known_error": "Only two deep acceptors' levels were checked, which were 0.06 and 0.13 eV deeper than measured."}}, "run_times": {"this_property": ["Our DFT code, r²SCAN single point (50 atoms, 15 k-points): 12 s on 16 vCPUs (AMD EPYC).", "Our DFT code, HSE06 single point with band energies (50 atoms, 9 k-points, bands at 4 k-points): 6.1 min on 32 vCPUs (AMD EPYC).", "Our DFT code, r²SCAN single point with band energies (50 atoms, 36 k-points, bands at 4 k-points): 22 s on 16 vCPUs (AMD EPYC).", "Our DFT code, r²SCAN DFPT Γ-point phonons, permittivity and Born charges with their ground state (50 atoms, 15 k-points, further k-points of its own for the field's response): 4.4 min on 16 vCPUs (AMD EPYC).", "pydefect, finite-size charge corrections, 19 runs: 2 to 4 s each on 4 vCPUs, summing to 50 s.", "Its runs, timed or not, include those on the perfect crystal, and the semilocal search for the defect's structures."]}}